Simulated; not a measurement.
{"formula": "CrBr3", "space_group": "R-3", "property": "the optical frequencies, with the atoms that move in each", "method": {"name": "lattice dynamics at Γ, starting from the crystal as relaxed in optB88-vdW", "program": "VASP 6.6.1", "run_in": "optB88-vdW", "as_run": ["VASP calculated the vibrations at Γ from displacements in optB88-vdW, for the relaxed crystal, in its magnetic order."], "in_general": "The harmonic frequencies at the zone centre of the primitive cell are calculated in the ground state's own method and magnetic order, for a metal or an insulator. They leave out the longitudinal shift, anharmonicity and the rest of the zone, so they can't show that a crystal is stable. Against 15 or more crystals' measurements, r²SCAN's and HSE06's highest frequency was typically 2 or 3% off, more if soft. Our DFT code gives the force constants, or VASP the forces on displaced atoms, from which our own scripts take them. The scripts impose the crystal's symmetry and the acoustic sum rule, and find the modes.", "caveats": ["It is sometimes given in P3, a subgroup of this structure's R-3."]}, "notes": ["VASP calculated the vibrations at Γ from displacements in optB88-vdW, for the relaxed crystal, in its magnetic order."], "values": {"lowest_optical_vibration_at_Γ_in_cm⁻¹": 71, "highest_vibration_at_Γ_without_the_longitudinal_shift_in_cm⁻¹": 288}, "structure": {"cell": {"a": 6.362, "c": 18.302}, "sites": [["Cr", "6c", 0, 0, 0.1664], ["Br", "18f", -0.0183, 0.316, 0.088]], "relaxed_in": "optB88-vdW", "starting_structure": "a measured one from the Crystallography Open Database"}, "notes_on_the_results": {"notes": ["Optical vibrations at Γ in cm⁻¹, each with the element that has the largest share of its kinetic energy: 71 (×2, 100% Br), 82 (97% Br), 103 (100% Br), 109 (×2, 96% Br), 115 (75% Br), 136 (×2, 89% Br), 142 (×2, 95% Br), 149 (×2, 100% Br), 172 (100% Br), 174 (100% Br), 223 (75% Cr), 240 (×2, 78% Cr), 263 (×2, 84% Cr), 288 (79% Cr). In a polar crystal these are the transverse frequencies.", "Each element's frequency in cm⁻¹, if one of its atoms moved in every primitive cell, all in step, with the other atoms held, as a root mean square over sites and directions: Cr 231 and Br 132. The root mean square of all the frequencies at Γ, with the three acoustic ones as zero, is 162 cm⁻¹."]}, "run_times": {"this_calculation": ["VASP, optB88-vdW forces in one displaced cell for Γ phonons, 8 runs (8 atoms, 100 k-points, spin-polarised): 4.2 to 6.2 min each on 16 vCPUs, summing to 40 min."]}}